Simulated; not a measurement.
{"formula": "BaCu2Se2", "space_group": "I4/mmm", "property": "electric field gradients and quadrupole couplings", "method": {"name": "r²SCAN", "program": "dft", "known_error": "In our tests on 74 crystals, 83 quadrupole couplings of various elements lay typically 10% from the measured ones, and within 25% four times in five, though small ones can be far off."}, "notes": ["The gradients are for atoms at rest. Vzz is the tensor's principal value of largest size. A coupling is the size of eQVzz/h, for the isotope's tabulated quadrupole moment Q (Stone, IAEA, INDC(NDS)-0833, 2021).", "The remaining notes are on the crystal's structure and ground state.", "A real form can lie above another if it is made at high pressure or temperature. DFT can also misrank two forms, as r²SCAN puts rutile above anatase, and hcp Co above bcc.", "r²SCAN puts Cu's and Ag's filled d levels too high, so such a compound's gap is typically 0.6 to 1.1 eV too narrow, and can close."], "values": {"sites": {"Ba": {"Vzz_1e21_V_per_m2": -2.51, "asymmetry": 0.0, "isotope": "137Ba", "quadrupole_coupling_size_MHz": 14.4, "highest_NQR_line_MHz": 7.18}, "Cu": {"Vzz_1e21_V_per_m2": 0.25, "asymmetry": 0.0, "Vzz_axis": "along c", "isotope": "63Cu", "quadrupole_coupling_size_MHz": 1.32, "highest_NQR_line_MHz": 0.662}, "Se": {"Vzz_1e21_V_per_m2": 0.45, "asymmetry": 0.0}}}, "structure": {"cell": {"a": 4.038, "c": 13.185}, "sites": [["Ba", "2a", 0, 0, 0], ["Cu", "4d", 0, 0.5, 0.25], ["Se", "4e", 0, 0, 0.3621]], "relaxed_in": "r²SCAN", "starting_structure": "a measured one from the Crystallography Open Database"}, "ground_state": {"method": "r²SCAN", "program": "dft", "energy_above_hull_meV_per_atom": 28, "magnetic_order": "none"}, "notes_on_the_results": {"notes": ["By Löwdin's projections, Cu's d orbitals hold 9.84 electrons, and dxy + dx²−y² − (dxz + dyz)/2 − dz² is +0.01, with z along the axis of Vzz. These counts move charge from anions to cations, so they compare only between sites with like neighbours, and to about 0.03 electron. A positive imbalance makes Vzz more positive, but uneven p orbitals, which aren't counted, often outweigh it.", "The remaining notes are on the crystal's structure and ground state.", "Another structure of this formula, a measured one (COD 1521194) in space group Pnma, lies 27 meV per atom below the crystal."]}, "run_times": {"this_property": ["r²SCAN single point with electric field gradients (5 atoms, 400 k-points): 9 s on 4 vCPUs (AMD EPYC).", "r²SCAN single point (5 atoms, 400 k-points): 5 s on 4 vCPUs (AMD EPYC).", "Together these used 56 vCPU-seconds."]}}